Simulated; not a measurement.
{"formula": "Cu2PdGe", "space_group": "I-4m2", "property": "orbital make-up of the electronic states", "method": {"name": "r²SCAN, with Löwdin's projections of the states", "program": "our DFT code", "known_error": "In our tests on 61 crystals, our DFT code and VASP agreed within 0.05 eV on a centre and 1 point on a share nine times in ten, but another choice of orbitals often changes a share by 10 to 60% of itself, and typically moves a centre by 0.1 eV, or by 0.3 for an early metal's d and 0.7 for a metal's p."}, "notes": ["Our DFT code projects the states on free atoms' orbitals, made orthogonal by Löwdin's method, and our own script averages over energy, so counts and shares are approximate.", "A shell's centre is the mean energy of the middle 80% of its filled states, over all its element's atoms, and its marks are the means around their 10% and 90% points. Its count includes its share of the bonds, so a formally empty shell has one too.", "Energies are from the Fermi level, and states are counted down to −12 eV, or −17 for Ge 4s and Ge 4p. A shell may have gaps between its marks, so its centre is a mean and needn't be a level. Weight in a distant band can pull a mark far out, and the centre too.", "Densities of states are of both spins, and are converged to about 5%, except beside narrow peaks and in dips. Those at the Fermi level are averaged over about 0.1 eV, so beside a steep edge they take in its tail.", "The rest of the states lies in shells that aren't named, such as most elements' outer s, or in no orbital, as between the atoms. Most metals' empty p shells aren't projected on, so their neighbours' counts and shares take in part of that weight."], "structure": {"cell": {"a": 3.749, "c": 7.505}, "sites": [["Cu", "2a", 0, 0, 0], ["Cu", "2c", 0, 0.5, 0.25], ["Pd", "2b", 0, 0, 0.5], ["Ge", "2d", 0, 0.5, 0.75]], "relaxed_in": "r²SCAN", "starting_structure": "a calculated one from the Alexandria database"}, "values": {"filled_shells": {"Cu 3d": {"electrons_per_atom": 9.8, "centre_eV": -3.07, "lower_mark_eV": -4.6, "upper_mark_eV": -1.9}, "Pd 4d": {"electrons_per_atom": 9.4, "centre_eV": -3.62, "lower_mark_eV": -5.6, "upper_mark_eV": -1.7}, "Ge 4s": {"electrons_per_atom": 1.5, "centre_eV": -9.2, "lower_mark_eV": -11.2, "upper_mark_eV": -1.9}, "Ge 4p": {"electrons_per_atom": 3.1, "centre_eV": -4.27, "lower_mark_eV": -6.9, "upper_mark_eV": -0.6}}, "states_at_the_fermi_level_per_eV_per_atom": 0.4, "mean_states_per_eV_per_atom_in_ranges_from_the_fermi_level": {"−1.5 to 0 eV": 0.42, "−0.3 to 0 eV": 0.44, "0 to 0.3 eV": 0.35, "0 to 1.5 eV": 0.26}, "shares_at_the_fermi_level_percent": {"Ge 4p": 34, "Cu 3d": 20, "Pd 4d": 18, "Ge 4s": 7, "the rest": 21}, "states_at_the_fermi_level_per_eV_per_atom_of_its_element": {"Cu 3d": 0.16, "Pd 4d": 0.29, "Ge 4s": 0.11, "Ge 4p": 0.54}}, "ground_state": {"method": "r²SCAN", "program": "our DFT code", "energy_above_hull_meV_per_atom": 77, "magnetic_order": "none"}, "notes_on_the_results": {"notes": ["Within 1.5 eV of the Fermi level the density of states, per eV and atom and averaged over about 0.1 eV, is highest (0.66) at the lower end of that range. Within 1.5 eV of the Fermi level it is lowest (0.19) at +1.10 eV.", "The remaining notes are on the crystal's structure and ground state.", "The crystal's relaxation began in space group Imm2 with 4 atoms in the primitive cell, and ended within 0.03 Å of the higher symmetry of space group I-4m2."]}, "run_times": {"this_property": ["Our DFT code, r²SCAN single point with density of states (4 atoms, 11×11×11 k-mesh, 20×20×20 k-mesh for the density of states): 22 s on 16 vCPUs (AMD EPYC)."]}}